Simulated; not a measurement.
{"formula": "LaPt4Bi", "space_group": "F-43m", "property": "electric field gradients and quadrupole couplings", "method": {"name": "r²SCAN", "program": "dft", "known_error": "These runs use's own PAW data, which differ from the ground state's."}, "notes": ["The gradients are for atoms at rest. Vzz is the tensor's principal value of largest size.", "Spin–orbit coupling is left out, which can move the gradients at and beside Pt and Bi. In our tests it moved some heavy elements' by next to nothing, and Bi's in Bi₂Se₃ by over half.", "We haven't compared a gradient at Pt with measurement, so the known error doesn't cover it."], "caution": "The crystal's structure or ground state is in some doubt; see the notes after the results.", "structure": {"cell": {"a": 7.772}, "sites": [["La", "4a", 0, 0, 0], ["Pt", "16e", 0.6247, 0.6247, 0.6247], ["Bi", "4c", 0.25, 0.25, 0.25]], "relaxed_in": "r²SCAN", "starting_structure": "a calculated one from the Alexandria database"}, "values": {"sites": {"La": {"Vzz_1e21_V_per_m2": 0.0}, "Pt": {"Vzz_1e21_V_per_m2": -27.8, "asymmetry": 0.0, "Vzz_axis": "along ⟨111⟩"}, "Bi": {"Vzz_1e21_V_per_m2": 0.0}}}, "ground_state": {"method": "r²SCAN", "program": "dft", "energy_above_hull_meV_per_atom": 94, "magnetic_order": "none"}, "notes_on_the_results": {"notes": ["Among the atoms of Pt, Vzz lies along 4 different directions.", "By Löwdin's projections in the DFT code, Pt's d orbitals hold 8.98 electrons, and dxy + dx²−y² − (dxz + dyz)/2 − dz² is +0.09, with z along the axis of Vzz. These counts move charge from anions to cations, so they compare only between sites with like neighbours, and to about 0.03 electron. A positive imbalance makes Vzz more positive, but uneven p orbitals, which aren't counted, often outweigh it.", "The gradient at Pt is what is left of large parts that cancel.", "The remaining notes are on the crystal's structure and ground state.", "Spin–orbit coupling takes the ground state's density of states at the Fermi level from 0.39 to 0.57 per eV per atom. So large a change may come from a sharp peak, and is then unreliable."]}, "run_times": {"this_property": ["r²SCAN single point with electric field gradients (6 atoms, 15×15×15 k-mesh): 23 s on 4 vCPUs (Intel Xeon).", "r²SCAN single point with electric field gradients on a coarser k-mesh as a check (6 atoms, 12×12×12 k-mesh): 14 s on 4 vCPUs (Intel Xeon).", "r²SCAN single point (6 atoms, 9×9×9 k-mesh): 19 s on 4 vCPUs (Intel Xeon).", "Together these used 3.7 vCPU-minutes."]}}